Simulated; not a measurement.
{"formula": "Sr(BrO3)2", "space_group": "Cc", "property": "elastic stiffness", "method": {"name": "r²SCAN, from the stresses under small strains with the atoms relaxed, at 0 K", "program": "dft", "known_error": "In our tests of r²SCAN on semiconductors and insulators without moments, the bulk modulus was typically 6% from the measured one (167 crystals), and the shear modulus 4%, mostly too high (57)."}, "notes": ["The remaining notes are on the crystal's structure and ground state.", "The gap in r²SCAN is typically 20 to 30% too narrow, by our tests."], "caution": "Some of these results are doubtful; see the notes after them.", "values": {"bulk_modulus_GPa": null, "shear_modulus_GPa": null, "young_modulus_GPa": null, "poisson_ratio": null, "elastically_stable": null, "elastic_constants_GPa": null, "density_g_per_cm3": 3.97}, "structure": {"cell": {"a": 7.591, "b": 11.775, "c": 7.435, "beta": 120.22}, "sites": [["Sr", "4a", 0, 0.1243, 0], ["Br", "4a", 0.0321, 0.4371, 0.9703], ["Br", "4a", 0.0914, 0.1855, 0.5447], ["O", "4a", 0.0297, 0.0815, 0.3709], ["O", "4a", 0.148, 0.1139, 0.7583], ["O", "4a", 0.1669, 0.4684, 0.4272], ["O", "4a", 0.1986, 0.3335, 0.1037], ["O", "4a", 0.3176, 0.2255, 0.5869], ["O", "4a", 0.3896, 0.1243, 0.2404]], "relaxed_in": "r²SCAN", "starting_structure": "a calculated one from the Materials Project"}, "ground_state": {"method": "r²SCAN", "program": "dft", "energy_above_hull_meV_per_atom": 98, "magnetic_order": "none"}, "notes_on_the_results": {"notes": ["A strain of about 1% moves atoms by up to 0.15 Å, too far for the stresses to be taken as linear in it, so there are no reliable elastic constants. The crystal is very soft along that motion, or unstable. Atoms of the site O2, counting that element's sites in the structure's order, move furthest, one of them roughly along [1−12], under the strain ε₅ = −1.5%, ε₆ = +1.5% (x along a and y in the plane of a and b).", "A linear fit to the stresses all the same gives, in GPa, C₁₁ = 52.9, C₁₂ = 24.7, C₁₃ = 25.7, C₂₂ = 39.6, C₂₃ = 17.0, C₃₃ = 69.6, C₄₄ = 6.7, C₅₅ = 24.6, C₆₆ = 9.7, C₁₅ = 1.2, C₂₅ = 0.1, C₃₅ = −0.6, C₄₆ = −5.1 (atoms relaxed under strains of about 1%, x along a and y in the plane of a and b). Hill's mean of those gives a bulk modulus of 32.0 GPa and a shear modulus of 11.4 GPa. These numbers may be far off, and don't count as results."]}, "run_times": {"this_property": ["r²SCAN relaxation in a fixed cell for the elastic constants, 8 runs (18 atoms, 4×4×4 k-mesh): from 17 s (6 steps) to 40 s (8 steps) on 16 vCPUs (AMD EPYC), summing to 3.5 min."]}}